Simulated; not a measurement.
{"formula": "Co3TeO8", "space_group": "P1", "property": "refractive index and optical absorption", "method": {"name": "r²SCAN+U by independent particles, moved to HSE06's gap, without excitons, local fields, phonons or spin–orbit coupling", "program": "dft", "known_error": "We have no test on magnets, and in our tests on 54 other crystals with direct gaps over 1.2 eV, it missed the refractive index measured below the gap by 3% on average."}, "notes": ["HSE06 can hold up moments and open a false gap in a compound that is really a metal, as many with one d electron or a mixed valence are.", "The onsets share the error of HSE06's gap. In our tests on 44 magnetic insulators of 3d metals, HSE06 missed the measured gap, mostly an edge of absorption, by 0.7 eV on average, and was usually too wide.", "Coordinates of k are in the reciprocal axes of the conventional cell.", "The remaining notes are on the crystal's structure and ground state.", "The crystal's structure is within 0.1 Å of space group P2.", "In our tests on oxides, the gap in r²SCAN with a U missed measured ones by 0.5 eV on average, and was about as often too wide as too narrow.", "r²SCAN+U can choose the wrong magnetic order, or give one to a crystal that really has none.", "With a U, an order of the d orbitals can distort a crystal far more than it really does."], "caution": "Some of these results are doubtful; see the notes after them.", "structure": {"cell": {"a": 4.302, "b": 4.853, "c": 5.332, "alpha": 90, "beta": 90.02, "gamma": 90.97}, "sites": [["Co", "1a", 0, 0, 0], ["Co", "1a", 0.0011, 0.4999, 0.2784], ["Co", "1a", 0.5008, 0.5013, 0.8032], ["Te", "1a", 0.5002, 0.0009, 0.5003], ["O", "1a", 0.2349, 0.3313, 0.0319], ["O", "1a", 0.2395, 0.8312, 0.25], ["O", "1a", 0.2611, 0.8216, 0.7619], ["O", "1a", 0.267, 0.3323, 0.5351], ["O", "1a", 0.7337, 0.6699, 0.5342], ["O", "1a", 0.7382, 0.1785, 0.7634], ["O", "1a", 0.7652, 0.1677, 0.253], ["O", "1a", 0.7668, 0.6657, 0.0284]], "relaxed_in": "r²SCAN+U (U = 2.3 eV on Co)", "starting_structure": "a calculated one from the Alexandria database"}, "values": {"refractive_index_at_long_wavelengths": 2.83, "electronic_permittivity": 8.02, "refractive_index_at_589_nm": 2.45, "refractive_index_at_589_nm_by_polarisation": {"at 30° from a": 1.38, "at 30° from b": 2.59, "at 7° from c": 3.07}, "birefringence_at_long_wavelengths": 0.466, "birefringence_at_589_nm": 1.693, "abbe_number": null, "onset_of_direct_absorption_at_1_per_μm_eV": 1.35, "onset_above_band_gap_eV": 0.13, "onset_of_direct_absorption_at_10_per_μm_eV": 1.37, "direct_absorption_at_589_nm_per_μm": 2.3, "efficiency_of_an_ideal_solar_cell_0.5_μm_thick_by_direct_absorption_percent": 29.3}, "ground_state": {"method": "r²SCAN+U", "program": "dft", "energy_above_hull_meV_per_atom": 82, "magnetic_order": "ferromagnetic"}, "notes_on_the_results": {"notes": ["Every transition is moved up by 1.12 eV, which makes the least direct gap 1.35 eV, as in HSE06. The band gap in HSE06 is 1.22 eV, and without phonons nothing is absorbed between the two.", "The transition across r²SCAN+U's least direct gap, at a point near k = (0.18, 0.13, 0.1), is weak: its Kane energy 2|p|²/m is 0.04 eV, as a mean over polarisations. No transition at that point up to 3.0 eV higher has a mean Kane energy of 1 eV. But absorption is strong just above that gap, so the transition across the least direct gap doesn't describe the edge.", "The polarisations' onsets lie close together: their spread, from where one reaches 1 per μm to where all do, is 0.01 eV.", "Up to 8 eV, the mean ε₂, smoothed by 0.1 eV, has peaks of 8.7 at 1.5 eV and 8.2 at 5.8 eV.", "Light of 589 nm lies above the direct gap, so the index there is the real part of a complex one, which we haven't tested and which can change fast with the wavelength. The mean index rises by 0.0588 from 656 to 486 nm, for an Abbe number of 25.1, which doesn't count, since the crystal absorbs at or near those wavelengths.", "Sunlight (AM1.5G) offers 38.8 mA/cm² above the band gap of 1.22 eV, of which a film 500 nm thick on a mirror, with no reflection at its front, absorbs 34.3 by direct transitions. With only the radiative loss of a perfect absorber with that gap, a film's efficiency would be 29.3%. That is as uncertain as the absorption near the edge.", "The shift exceeds the gap that it corrects, so the strength of the absorption near the edge is uncertain. Where that absorption is strong, the index is uncertain too, even at long wavelengths. In a magnet one shift for all transitions is crude, and those within an ion's own shell, which colour many such crystals, are missing. If p, d or f levels of Te form a band edge, spin–orbit coupling mixes them, which can brighten a weak or forbidden transition, though not one that parity forbids.", "The remaining notes are on the crystal's structure and ground state.", "The crystal's relaxation began in space group P2 with 12 atoms in the primitive cell, and didn't keep that symmetry."]}, "run_times": {"this_property": ["HSE06 single point with band energies (12 atoms, 60 k-points, bands at 9 k-points, spin-polarised): 81 s on 16 vCPUs (Intel Xeon).", "r²SCAN+U single point with independent-particle optics (12 atoms, 336 k-points, 168-point k-mesh for the optics, 102 bands, k·p interpolation between the k-points, spin-polarised): 54 s on 16 vCPUs (AMD EPYC).", "r²SCAN+U single point with independent-particle optics (12 atoms, 336 k-points, 1 k-point for the optics, 29 empty bands, spin-polarised): 6.6 min on 16 vCPUs (Intel Xeon).", "Together these used 2.4 vCPU-hours."]}}